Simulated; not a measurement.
{"formula": "NbV2O7", "space_group": "Pa-3", "property": "phonon spectrum", "method": {"name": "harmonic phonons by finite displacements in r²SCAN+U", "program": "Our DFT code for the forces and phonopy 4.13 for the interpolation, with our own scripts for the force constants and sums", "known_error": "In our tests of r²SCAN, 11 of 136 crystals with a measured structure had an imaginary mode, and in 7 crystals whose lowest mode was at 20i to 73i cm⁻¹, VASP's lay within 9 cm⁻¹ of it."}, "notes": ["The force constants are from frozen waves at 4 distinct wavevectors, on a superlattice that is at least 17 Å across.", "The electrons are smeared by 0.15 eV, which weakens any anomaly that comes from the Fermi surface.", "The zone's boundary is listed only where a wave doubles the cell.", "r²SCAN can invent an imaginary mode in a magnetic metal: in our test it gave a stable ferromagnet (hcp Co) a large one, in two programs.", "The k-points can move a metal's low modes far: in our tests a denser mesh raised one by half in one metal, and made a large imaginary one real in another.", "The spectrum is that of this magnetic state, and weak moments that the real metal lacks could hide an instability.", "The dispersion's lines are in the reciprocal axes of the conventional cell, and run from Γ up to the wave that doubles the primitive cell. A point with * is interpolated, which is least sure for the lowest branches, and can make a real mode imaginary. Only the lowest and the highest modes are listed, and … stands for the rest.", "A negative frequency is an imaginary one.", "The remaining notes are on the crystal's structure and ground state.", "r²SCAN+U can choose the wrong magnetic order, or give one to a crystal that really has none.", "A U can give moments to a compound with one d electron that really has none, as it does the metal SrVO₃, and VO₂, whose ions really pair."], "caution": "Some of these results are doubtful; see the notes after them.", "structure": {"cell": {"a": 8.749}, "sites": [["Nb", "4a", 0, 0, 0], ["V", "8c", 0.384, 0.384, 0.384], ["O", "4b", 0.5, 0.5, 0.5], ["O", "24d", 0.063, 0.6968, 0.4079]], "relaxed_in": "r²SCAN+U (U = 1 eV on V)", "starting_structure": "a calculated one from the Alexandria database"}, "values": {"has_imaginary_modes": true, "most_imaginary_frequency_cm-1": -222, "most_imaginary_at": "R", "highest_frequency_cm-1": 934, "optical_frequencies_at_gamma_cm-1": [-153, -38, -38, -38, 64, 64, 67, 67, 67, 70, 93, 93, 93, 111, 111, 111, 133, 133, 133, 137, 137, 140, 158, 158, 158, 159, 159, 159, 189, 189, 194, 194, 194, 194, 195, 195, 195, 235, 235, 235, 240, 240, 246, 246, 246, 275, 275, 275, 277, 289, 289, 289, 290, 290, 291, 291, 291, 296, 296, 296, 304, 304, 304, 308, 308, 321, 321, 321, 340, 364, 364, 376, 376, 376, 379, 379, 379, 384, 384, 390, 390, 390, 391, 391, 391, 442, 442, 442, 494, 552, 552, 552, 561, 563, 563, 563, 690, 690, 701, 701, 701, 716, 716, 716, 721, 721, 721, 722, 722, 725, 730, 730, 730, 925, 927, 927, 927], "frequencies_at_zone_boundary_cm-1": {"R": [-222, -222, -222, -222, 31, 31, 31, 31, 74, 74, 74, 74, 78, 78, 78, 78, 98, 98, 98, 98, 120, 120, 120, 120, 147, 147, 147, 147, 180, 180, 180, 180, 196, 196, 196, 196, 203, 203, 203, 203, 208, 208, 208, 208, 231, 231, 231, 231, 248, 248, 248, 248, 252, 252, 252, 252, 275, 275, 275, 275, 302, 302, 302, 302, 331, 331, 331, 331, 353, 353, 353, 353, 353, 353, 353, 353, 378, 378, 378, 378, 388, 388, 388, 388, 416, 416, 416, 416, 432, 432, 432, 432, 588, 588, 588, 588, 597, 597, 597, 597, 690, 690, 690, 690, 696, 696, 696, 696, 708, 708, 708, 708, 720, 720, 720, 720, 933, 933, 933, 933], "M": [-190, -190, -190, -190, 38, 38, 38, 38, 63, 63, 63, 63, 81, 81, 81, 81, 106, 106, 106, 106, 132, 132, 132, 132, 155, 155, 155, 155, 169, 169, 169, 169, 186, 186, 186, 186, 199, 199, 199, 199, 219, 219, 219, 219, 232, 232, 232, 232, 241, 241, 241, 241, 259, 259, 259, 259, 284, 284, 284, 284, 303, 303, 303, 303, 326, 326, 326, 326, 336, 336, 336, 336, 362, 362, 362, 362, 380, 380, 380, 380, 386, 386, 386, 386, 403, 403, 403, 403, 442, 442, 442, 442, 565, 565, 565, 565, 609, 609, 609, 609, 688, 688, 688, 688, 701, 701, 701, 701, 715, 715, 715, 715, 722, 722, 722, 722, 932, 932, 932, 932], "X": [-142, -142, -38, -38, 41, 41, 59, 59, 63, 63, 78, 78, 83, 83, 87, 87, 95, 95, 108, 108, 110, 110, 120, 120, 139, 139, 149, 149, 152, 152, 181, 181, 194, 194, 199, 199, 209, 209, 210, 210, 218, 218, 220, 220, 225, 225, 227, 227, 251, 251, 252, 252, 259, 259, 278, 278, 285, 285, 287, 287, 308, 308, 308, 308, 312, 312, 317, 317, 324, 324, 341, 341, 352, 352, 370, 370, 374, 374, 380, 380, 387, 387, 387, 387, 396, 396, 397, 397, 434, 434, 464, 464, 548, 548, 564, 564, 580, 580, 639, 639, 688, 688, 696, 696, 706, 706, 715, 715, 717, 717, 720, 720, 723, 723, 724, 724, 930, 930, 932, 932]}, "dispersion_cm-1": {"(ζ, 0, 0)": {"ζ = 0": [-153, -38, -38, -38, 0, 0, 0, 65, 65, 67, 67, 67, 70, 93, 93, 93, 111, 111, 111, 133, 133, 133, 137, 137, 140, 158, 158, 158, 159, 159, 159, 189, 189, 194, 194, 194, "…", 722, 722, 725, 730, 730, 730, 925, 927, 927, 927], "ζ = 1/4*": [-146, -81, -54, 24, 27, 42, 54, 61, 62, 66, 69, 73, 74, 86, 89, "…", 728, 928, 928, 929, 930], "ζ = 1/2": [-142, -142, -38, -38, 41, 41, 59, 59, 63, 63, 78, 78, 83, 83, 87, 87, 95, 95, 108, 108, 110, 110, 120, 120, 139, 139, 149, 149, 152, 152, "…", 720, 720, 723, 723, 724, 724, 930, 930, 932, 932]}, "(ζ, ζ, 0)": {"ζ = 0": [-153, -38, -38, -38, 0, 0, 0, 65, 65, 67, 67, 67, 70, 93, 93, 93, 111, 111, 111, 133, 133, 133, 137, 137, 140, 158, 158, 158, 159, 159, 159, 189, 189, 194, 194, 194, "…", 722, 722, 725, 730, 730, 730, 925, 927, 927, 927], "ζ = 1/4*": [-160, -127, -84, 24, 29, 43, 48, 51, 56, 65, 69, 70, 71, 87, 87, "…", 726, 929, 930, 931, 932], "ζ = 11/24*": [-193, -188, -188, -181, 33, 38, 39, 44, 57, 60, 66, 69, 79, 80, 83, 84, "…", 722, 723, 932, 932, 933, 933], "ζ = 1/2": [-190, -190, -190, -190, 38, 38, 38, 38, 63, 63, 63, 63, 81, 81, 81, 81, 106, 106, 106, 106, 132, 132, 132, 132, 155, 155, 155, 155, 169, 169, 169, 169, 186, 186, 186, 186, 199, 199, 199, 199, 219, 219, 219, 219, 232, 232, 232, 232, 241, 241, 241, 241, 259, 259, 259, 259, 284, 284, 284, 284, "…", 688, 688, 688, 688, 701, 701, 701, 701, 715, 715, 715, 715, 722, 722, 722, 722, 932, 932, 932, 932]}, "(ζ, ζ, ζ)": {"ζ = 0": [-153, -38, -38, -38, 0, 0, 0, 65, 65, 67, 67, 67, 70, 93, 93, 93, 111, 111, 111, 133, 133, 133, 137, 137, 140, 158, 158, 158, 159, 159, 159, 189, 189, 194, 194, 194, "…", 722, 722, 725, 730, 730, 730, 925, 927, 927, 927], "ζ = 1/4*": [-187, -126, -126, -118, 37, 37, 49, 55, 56, 56, 65, 65, 65, 87, 97, 97, 105, 105, 110, 110, 115, 121, "…", 722, 724, 724, 930, 931, 931, 934], "ζ = 1/2": [-222, -222, -222, -222, 31, 31, 31, 31, 74, 74, 74, 74, 78, 78, 78, 78, 98, 98, 98, 98, 120, 120, 120, 120, 147, 147, 147, 147, 180, 180, 180, 180, 196, 196, 196, 196, 203, 203, 203, 203, 208, 208, 208, 208, 231, 231, 231, 231, 248, 248, 248, 248, 252, 252, 252, 252, 275, 275, 275, 275, "…", 690, 690, 690, 690, 696, 696, 696, 696, 708, 708, 708, 708, 720, 720, 720, 720, 933, 933, 933, 933]}}, "density_of_states": {"bin_width_cm-1": 50, "percent_of_modes": [3, 8, 8, 9, 11, 8, 10, 12, 4, 1, 0, 5, 1, 5, 9, 0, 0, 0, 3], "percent_imaginary": 3.2}, "mean_frequency_cm-1": null, "zero_point_energy_meV_per_atom": null, "vibrational_entropy_J_per_K_mol_atoms": null, "isochoric_heat_capacity_J_per_K_mol_atoms": null}, "ground_state": {"method": "r²SCAN+U", "program": "our DFT code", "energy_above_hull_meV_per_atom": 52, "magnetic_order": "ferromagnetic"}, "notes_on_the_results": {"notes": ["The imaginary modes weren't calculated again with more k-points, although too few can make one where the bands are steep.", "There are imaginary modes at 4 of the 4 wavevectors that were calculated. The lowest calculated mode is 222i cm⁻¹ at R. It has 53% of its kinetic energy on Nb and 45% on O. Nb moves furthest. So the crystal, as calculated, would distort at 0 K, unless zero-point motion prevents it. Heat can make such a structure stable, which harmonic phonons can't show.", "The sums over the modes don't count as values, since they need every mode to be real. With every imaginary mode, which is 3.2% of all, taken as a real one of the same size, the sums over the zone give a mean frequency of 346 cm⁻¹, a zero-point energy of 64.4 meV per atom, and at 298 K an entropy of 21.8 and a heat capacity of 19.3 J/(K·mol of atoms). The lowest gap in the spectrum runs from 416 to 432 cm⁻¹.", "It's calculated as a metal, without LO–TO splitting, so if the real crystal has a gap, the top of each band of modes may be too low.", "The forces are those of its calculated ferromagnetic order at 0 K.", "The remaining notes are on the crystal's structure and ground state.", "The V ions lie on a symmetry axis and, by a rough count from the net moment, may have their d level partly filled, and no run started from a Jahn–Teller distortion that alternates from ion to ion. So r²SCAN+U could have missed a gap that needs such a distortion, or an order of the orbitals or charges.", "The ground state's Fermi level lies about 0.8 eV above a gap of about 2.1 eV, with 4 electrons between them for every 40 atoms.", "The crystal comes out as a metal with its U, which suits insulators: a U favours moments, and an order of charges or orbitals that would open a gap can be missed."]}, "run_times": {"this_property": ["Our DFT code, r²SCAN+U single point, 13 runs (40 atoms, 128 k-points, spin-polarised): 32 s to 4.8 min each on 16 vCPUs (AMD EPYC), summing to 51 min.", "Our DFT code, r²SCAN+U single point, 35 runs (80 atoms, spin-polarised): from 4.4 min to 6.1 min (both of those: 64 k-points) on 32 vCPUs (AMD EPYC), summing to 2.9 h.", "phonopy, phonon spectrum and thermal properties from given force constants (40 atoms): 2 s on 4 vCPUs (AMD EPYC).", "phonopy, phonon density of states from given force constants (40 atoms): 1 s on 4 vCPUs (AMD EPYC).", "phonopy, phonon dispersion from given force constants (40 atoms): 2 s on 4 vCPUs (AMD EPYC).", "Together these used 107 vCPU-hours."]}}